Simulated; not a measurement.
{"property": "segregation of a dopant, solute or vacancy to a planar fault", "host": "Os", "host_structure": "hcp", "fault": "I2 stacking fault on (0 0 0 1)", "guest": "V on a site of Os", "series": ["Guests on sites of Os at the I2 stacking fault on (0 0 0 1) in hcp Os"], "definition": "A segregation energy is that of the cell with the guest at a site, less that with it at the reference, 11.9 Å from the fault's middle. A negative one means that the fault binds the guest.", "method": "r²SCAN, with plane waves and PAW, in a fixed periodic cell of 144 sites, in which the faults lie 26 Å apart and the guest 9.5 Å from its images. The learned potential PET-MAD, which knows no charge, relaxed 15 starts, with the guest or its neighbours pushed off each site. r²SCAN relaxed every atom, from each ideal site, keeping each start's symmetry. The plane waves faded out smoothly about a cutoff of 540 eV, with Gaussian smearing of 0.2 eV, and energies are taken to zero width. It was relaxed on 4×4×1 k-points, and its energy is on 7×7×2. The DFT code's search for lower electronic states ran on each final structure, on the coarser mesh, and included magnetic ones. PBEsol and RPBE repeated the main sites as single points on r²SCAN's structures, at 360 and 360 eV. The structures were scaled by 0.997 for PBEsol and 1.010 for RPBE, which brings the pure host to that functional's own volume. There is no spin–orbit coupling, and no vibration or temperature. Neighbours are listed out to 3.26 Å, or to 1.22 times the nearest one's distance if that is more.", "known_errors": "No segregation energy has been checked directly. The changes that they imply in an intrinsic fault's energy missed their check against four measured alloys of Cu and Ag, with 5 to 10% of solute: all fell, as measured, but the median error was 75% (8 mJ/m²), and the three of Cu fell too far. Wider or longer cells, or denser k-meshes, moved the energies of ten substitutional solutes in nonmagnetic elemental metals by 0.005 eV (5%) on average, and at most by 0.02. Larger cells weren't tried in compounds. A search with three times the starts and no symmetry changed one of 13 cases drawn at random, none of them an interstitial, by over 0.01 eV. That was Ni in TiN, by 0.06, which can leave its site in several directions. A metal's expansion is an estimate, corrected by the finer mesh's stress and a guessed stiffness, and can differ by 0.05 Å from its relaxed structure's.", "segregation_energy_on_the_site_nearest_the_fault's_middle_eV": {"r2SCAN": -0.046, "PBEsol": -0.028, "RPBE": -0.044}, "agreement": "The methods agree on the sign. They span 0.018, or 46% of their mean size.", "sites": [{"height_ang": -1.13, "segregation_energy_eV": {"r2SCAN": -0.046, "PBEsol": -0.028, "RPBE": -0.044}, "r2SCAN": {"without_the_guest": {"stacking": "cubic", "neighbours_ang": "3 Os at 2.678, 6 Os at 2.738, 3 Os at 2.753", "bader_charge_e": -0.02}, "neighbours_ang": "1 Os at 2.666, 2 Os at 2.672, 6 Os at 2.743, 3 Os at 2.748", "move_off_the_site_ang": 0.01, "bader_charge_e": 1.26, "segregation_on_the_coarser_mesh_eV": -0.021}}, {"height_ang": -3.29, "segregation_energy_eV": {"r2SCAN": -0.004, "PBEsol": -0.004, "RPBE": -0.009}, "r2SCAN": {"without_the_guest": {"stacking": "hexagonal", "neighbours_ang": "3 Os at 2.661, 3 Os at 2.678, 6 Os at 2.738", "bader_charge_e": 0.02}, "neighbours_ang": "3 Os at 2.659, 3 Os at 2.672, 6 Os at 2.729", "move_off_the_site_ang": 0.01, "bader_charge_e": 1.27, "segregation_on_the_coarser_mesh_eV": -0.017}}, {"height_ang": -5.43, "segregation_energy_eV": {"r2SCAN": -0.011}, "r2SCAN": {"without_the_guest": {"stacking": "hexagonal", "neighbours_ang": "3 Os at 2.661, 3 Os at 2.684, 6 Os at 2.738", "bader_charge_e": 0.0}, "neighbours_ang": "3 Os at 2.639, 3 Os at 2.687, 6 Os at 2.731", "move_off_the_site_ang": 0.01, "bader_charge_e": 1.26, "segregation_on_the_coarser_mesh_eV": -0.023}}, {"height_ang": -9.76, "segregation_energy_eV": {"r2SCAN": 0.012}, "r2SCAN": {"without_the_guest": {"stacking": "hexagonal", "neighbours_ang": "6 Os at 2.675, 6 Os at 2.738", "bader_charge_e": 0.0}, "neighbours_ang": "6 Os at 2.667, 6 Os at 2.732", "move_off_the_site_ang": 0.0, "bader_charge_e": 1.26, "segregation_on_the_coarser_mesh_eV": 0.012}}, {"height_ang": -11.91, "role": "the reference", "stands_at_eV": 0.0, "r2SCAN": {"without_the_guest": {"stacking": "hexagonal", "neighbours_ang": "3 Os at 2.673, 3 Os at 2.678, 6 Os at 2.738", "bader_charge_e": 0.0}, "neighbours_ang": "3 Os at 2.661, 3 Os at 2.673, 6 Os at 2.731", "move_off_the_site_ang": 0.01, "bader_charge_e": 1.26}}], "change_in_the_fault's_energy_for_each_percent_of_those_sites_mJ_per_m2": {"about": "It's an estimate for dilute guests spread at random, with no segregation. One part sums the energies on the 6 atomic planes of Os nearest the fault, and is uncertain by about 1.8, from the reference alone. The other is from the fault's own stress, as each per cent changes the lattice by −0.019%, taken as alike along all axes.", "r2SCAN": -4.0, "its_parts": {"from_the_sites": -3.0, "from_the_lattice": -1.0}}, "relaxation_volume_at_the_reference_from_the_cell's_pressure_r2SCAN_ang3": -0.8, "clean_fault_r2SCAN": {"energy_mJ_per_m2": 810, "expansion_along_the_normal_ang": 0.08, "volume_for_each_site_ang3": 14.06}, "perfect_crystal_r2SCAN": {"space_group": "P6_3/mmc (194)", "unstrained_cell_to_which_the_indices_refer": {"a_ang": 2.738, "b_ang": 2.738, "c_ang": 4.318, "alpha": 90.0, "beta": 90.0, "gamma": 120.0}, "bulk_modulus_at_fixed_shape_and_sites_GPa": 427}, "structures_r2SCAN": {"about": "The atoms are those nearest the guest, in Å from it, with z along the fault's normal.", "cell_ang": [[8.214, -4.743, 0.0], [0.0, 9.485, 0.0], [-1.369, -0.79, 25.987]], "at_a_height_of_-1.13_ang": ["V 0.000 0.000 0.000", "Os -1.352 -0.781 -2.161", "Os 0.007 1.575 -2.159", "Os 1.367 -0.781 -2.159", "Os -1.374 -2.371 -0.008", "Os -2.741 -0.004 -0.008", "Os 0.012 -1.584 2.239", "Os -1.365 0.802 2.239", "Os 1.381 -2.372 -0.007", "Os -1.363 2.382 -0.007", "Os 1.369 2.381 -0.006", "Os 2.747 -0.005 -0.006", "Os 1.383 0.799 2.238", "Os 0.007 -3.149 -2.161", "Os -2.724 1.581 -2.161", "Os 2.739 1.581 -2.162", "Os -2.721 -1.571 2.242", "Os 2.740 -1.571 2.240", "Os 0.009 3.158 2.240", "Os 0.007 0.004 -4.301", "Os -1.361 -0.786 4.405", "Os 0.006 1.582 4.406", "Os 1.373 -0.786 4.406", "Os -1.362 3.957 -2.172", "Os 2.746 -3.158 -2.172", "Os 4.115 -0.785 -2.172", "Os 1.377 3.956 -2.172", "Os -1.346 -3.939 2.246", "Os -4.084 0.804 2.246", "Os -4.098 -2.366 -0.010"], "at_the_reference": ["V 0.000 0.000 0.000", "Os 0.001 -1.573 2.145", "Os -1.362 0.788 2.145", "Os 1.364 0.787 2.147", "Os 0.003 -1.571 -2.161", "Os -1.359 0.788 -2.161", "Os 1.364 0.787 -2.163", "Os -1.370 -2.361 -0.005", "Os -2.729 -0.006 -0.005", "Os 1.360 2.369 -0.005", "Os 2.732 -0.006 -0.005", "Os 1.374 -2.362 -0.005", "Os -1.358 2.371 -0.005", "Os -2.733 -1.578 2.145", "Os 2.735 -1.578 2.145", "Os 0.000 3.158 2.145", "Os -2.731 -1.577 -2.161", "Os 2.735 -1.577 -2.161", "Os 0.002 3.157 -2.161", "Os 0.000 0.000 4.294", "Os 0.002 0.001 -4.308", "Os -1.366 -3.951 2.150", "Os -4.104 0.792 2.150", "Os 1.368 -3.951 2.149", "Os -2.737 3.160 2.149", "Os 1.369 -3.950 -2.165", "Os -2.737 3.161 -2.165", "Os 2.740 3.160 -2.165", "Os 4.107 0.793 -2.165", "Os -4.106 -2.370 -0.006"]}, "run_times": ["r²SCAN relaxation of the perfect crystal, in the DFT code (2 atoms): 24 s on 8 vCPUs (AMD EPYC).", "r²SCAN relaxation of a fault, with single points of it and of the perfect crystal, in the DFT code (12 atoms): 602 s on 16 vCPUs (AMD EPYC 9755).", "a search of a guest's sites and forms on the learned potential PET-MAD (144 atoms): 64 s on 16 vCPUs (AMD EPYC).", "r²SCAN runs of the wide cell without a guest, in the DFT code, 2 runs (144 atoms): 346 to 1,464 s each on 16 vCPUs (AMD EPYC 9755).", "r²SCAN relaxation and single point of a guest at one site, in the DFT code (144 atoms): 2,311 s on 32 vCPUs (AMD EPYC).", "r²SCAN relaxation and single point of a guest at one site, in the DFT code, 3 runs (144 atoms): 5,114 to 10,787 s each on 16 vCPUs (Intel Xeon, Intel Xeon 6975P-C).", "r²SCAN relaxation and single point of a guest at one site, in the DFT code, 2 runs (144 atoms): 71 to 73 s each on one H100.", "PBEsol search for the perfect crystal's volume, in the DFT code (2 atoms): 12 s on 8 vCPUs (AMD EPYC).", "PBEsol single points on r²SCAN's structures, in the DFT code, 3 runs (144 atoms): 1,525 to 3,322 s each on 16 vCPUs (AMD EPYC 9755, Intel Xeon 6975P-C, Intel Xeon Platinum 8259CL).", "RPBE search for the perfect crystal's volume, in the DFT code (2 atoms): 15 s on 8 vCPUs (AMD EPYC).", "RPBE single points on r²SCAN's structures, in the DFT code, 3 runs (144 atoms): 963 to 2,592 s each on 16 vCPUs (AMD EPYC 9755, Intel Xeon 6975P-C, Intel Xeon Platinum 8488C)."]}